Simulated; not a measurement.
{"formula": "Zr2NbBi", "space_group": "P4/mmm", "property": "orbital make-up of the electronic states", "method": {"name": "r²SCAN, with Löwdin's projections of the states", "program": "our DFT code", "known_error": "In our tests on 61 crystals, our DFT code and VASP agreed within 0.05 eV on a centre and 1 point on a share nine times in ten, but another choice of orbitals often changes a share by 10 to 60% of itself, and typically moves a centre by 0.1 eV, or by 0.3 for an early metal's d and 0.7 for a metal's p."}, "notes": ["Our DFT code projects the states on free atoms' orbitals, made orthogonal by Löwdin's method, and our own script averages over energy, so counts and shares are approximate.", "A shell's centre is the mean energy of the middle 80% of its filled states, over all its element's atoms, and its marks are the means around their 10% and 90% points. Its count includes its share of the bonds, so a formally empty shell has one too.", "Energies are from the Fermi level, and states are counted down to −17 eV. A shell may have gaps between its marks, so its centre is a mean and needn't be a level. Weight in a distant band can pull a mark far out, and the centre too.", "Densities of states are of both spins, and are converged to about 5%, except beside narrow peaks and in dips. Those at the Fermi level are averaged over about 0.1 eV, so beside a steep edge they take in its tail.", "The rest of the states lies in shells that aren't named, such as most elements' outer s, or in no orbital, as between the atoms. Most metals' empty p shells aren't projected on, so their neighbours' counts and shares take in part of that weight.", "These states are calculated without spin–orbit coupling, which would split Bi 6p."], "structure": {"cell": {"a": 3.703, "c": 6.404}, "sites": [["Zr", "2g", 0, 0, 0.2406], ["Nb", "1c", 0.5, 0.5, 0], ["Bi", "1d", 0.5, 0.5, 0.5]], "relaxed_in": "r²SCAN", "starting_structure": "a calculated one from the Alexandria database"}, "values": {"filled_shells": {"Zr 4d": {"electrons_per_atom": 3.1, "centre_eV": -1.7, "lower_mark_eV": -4.5, "upper_mark_eV": -0.4}, "Nb 4d": {"electrons_per_atom": 4.4, "centre_eV": -1.32, "lower_mark_eV": -3.0, "upper_mark_eV": -0.4}, "Bi 6s": {"electrons_per_atom": 1.6, "centre_eV": -11.79, "lower_mark_eV": -12.5, "upper_mark_eV": -9.2}, "Bi 6p": {"electrons_per_atom": 3.5, "centre_eV": -3.53, "lower_mark_eV": -5.2, "upper_mark_eV": -1.2}}, "states_at_the_fermi_level_per_eV_per_atom": 0.58, "mean_states_per_eV_per_atom_in_ranges_from_the_fermi_level": {"−1.5 to 0 eV": 1.12, "−0.3 to 0 eV": 0.62, "0 to 0.3 eV": 0.56, "0 to 1.5 eV": 0.74}, "shares_at_the_fermi_level_percent": {"Zr 4d": 49, "Nb 4d": 31, "Bi 6p": 8, "Bi 6s": 2, "the rest": 10}, "states_at_the_fermi_level_per_eV_per_atom_of_its_element": {"Zr 4d": 0.57, "Nb 4d": 0.73, "Bi 6s": 0.039, "Bi 6p": 0.18}}, "ground_state": {"method": "r²SCAN", "program": "our DFT code", "energy_above_hull_meV_per_atom": 70, "magnetic_order": "none"}, "notes_on_the_results": {"notes": ["Within 1.5 eV of the Fermi level the density of states, per eV and atom and averaged over about 0.1 eV, is highest (1.63) at −0.75 eV. It stays above half of that from −2.08 to −0.38 eV, which reaches beyond those 1.5 eV. Within 1.5 eV of the Fermi level it is lowest (0.34) at +0.90 eV."]}, "run_times": {"this_property": ["Our DFT code, r²SCAN single point with density of states (4 atoms, 600 k-points, 3,240-point k-mesh for the density of states): 15 s on 4 vCPUs (AMD EPYC)."]}}